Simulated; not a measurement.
{"series": "Ions by the loss of NMe2 from Si(NH2)(NMe2)ₙ, in the gas", "what_changes": "the number of NMe2 ligands, n", "about": "These values are gathered from the members' own records, and the series may have further members that aren't given here. A pair of members is compared in the methods that have both. The methods disagree on it if two put it in opposite orders, each by more than any stated margin, and it's otherwise too close to tell if one is within that margin. Signs are counted likewise. A percentage is null where the mean size is within the margin. Agreement between methods doesn't show that they're right.", "quantities": [{"quantity": "the threshold at 0 K of dissociative attachment, with the electron on what is lost, in eV", "methods_and_checks": ["A threshold is the least energy that an electron has to bring for the parts at rest, with no barrier or resonance calculated, and a negative one means that the step gives out energy. Single points in PySCF, in a triple-zeta basis with diffuse functions (quadruple zeta for CCSD(T)), on ωB97X-D3(BJ) structures, with a shared spin–orbit shift and, unless the value is vertical, zero-point energy. A member may never have been made. Each ion has the lowest form that any start reached. Other isomers weren't searched for, and may lie lower. Thresholds of attachment aren't checked against measurements."], "members": [{"member": "e⁻ + Si(NH2)(NMe2) → Si(NH2) + NMe2⁻", "ωB97M-V": 3.31, "PBE0-D3(BJ)": 3.19, "r²SCAN-D4": 3.07, "B2GP-PLYP-D3(BJ)": 3.28, "CCSD(T)": 3.28}, {"member": "e⁻ + Si(NH2)(NMe2)2 → Si(NH2)(NMe2) + NMe2⁻", "ωB97M-V": 1.25, "PBE0-D3(BJ)": 1.49, "r²SCAN-D4": 1.48, "B2GP-PLYP-D3(BJ)": 1.41, "CCSD(T)": 1.34}, {"member": "e⁻ + Si(NH2)(NMe2)3 → Si(NH2)(NMe2)2 + NMe2⁻", "ωB97M-V": 3.85, "PBE0-D3(BJ)": 3.6, "r²SCAN-D4": 3.43, "B2GP-PLYP-D3(BJ)": 3.75}], "agreement": {"margin": 0.05, "all methods": {"on_each_member's_sign": {"agree": 3, "disagree": 0}, "on_each_pair's_order": {"agree": 3, "disagree": 0}}, "PBE0-D3(BJ) against ωB97M-V": {"on_each_member's_sign": {"agree": 3, "disagree": 0}, "on_each_pair's_order": {"agree": 3, "disagree": 0}, "mean_difference": -0.0433, "mean_absolute_difference_as_percent_of_the_mean_size": 7.3, "mean_absolute_difference_in_changes_between_members_as_percent_of_their_mean_size": 18.8}, "r²SCAN-D4 against ωB97M-V": {"on_each_member's_sign": {"agree": 3, "disagree": 0}, "on_each_pair's_order": {"agree": 3, "disagree": 0}, "mean_difference": -0.143, "mean_absolute_difference_as_percent_of_the_mean_size": 10.6, "mean_absolute_difference_in_changes_between_members_as_percent_of_their_mean_size": 25.0}, "B2GP-PLYP-D3(BJ) against ωB97M-V": {"on_each_member's_sign": {"agree": 3, "disagree": 0}, "on_each_pair's_order": {"agree": 3, "disagree": 0}, "mean_difference": 0.01, "mean_absolute_difference_as_percent_of_the_mean_size": 3.4, "mean_absolute_difference_in_changes_between_members_as_percent_of_their_mean_size": 10.0}, "CCSD(T) against ωB97M-V": {"on_each_member's_sign": {"agree": 2, "disagree": 0}, "on_each_pair's_order": {"agree": 1, "disagree": 0}, "mean_difference": 0.03, "mean_absolute_difference_as_percent_of_the_mean_size": 2.6, "mean_absolute_difference_in_changes_between_members_as_percent_of_their_mean_size": 5.8}}}, {"quantity": "the threshold at 0 K of dissociative ionisation, in eV", "methods_and_checks": ["A threshold is the least energy that an electron has to bring for the parts at rest, with no barrier or resonance calculated, and a negative one means that the step gives out energy. Single points in PySCF, in a triple-zeta basis with diffuse functions (quadruple zeta for CCSD(T)), on ωB97X-D3(BJ) structures, with a shared spin–orbit shift and, unless the value is vertical, zero-point energy. A member may never have been made. Each ion has the lowest form that any start reached. Other isomers weren't searched for, and may lie lower. The check that follows covers only the members that are marked as within it. On 16 measured thresholds of dissociative ionisation (of halomethanes, three hydrides and three carbonyls), ωB97M-V is off by a mean of 0.25 eV (2.1%), which passes the limit of 3% that was set beforehand, as do its trends."], "members": [{"member": "e⁻ + Si(NH2)(NMe2) → Si(NH2)⁺ + NMe2 + 2 e⁻", "ωB97M-V": 10.41, "PBE0-D3(BJ)": 10.55, "r²SCAN-D4": 10.5, "B2GP-PLYP-D3(BJ)": 10.53, "CCSD(T)": 10.61}, {"member": "e⁻ + Si(NH2)(NMe2)2 → Si(NH2)(NMe2)⁺ + NMe2 + 2 e⁻", "ωB97M-V": 9.68, "PBE0-D3(BJ)": 9.65, "r²SCAN-D4": 9.53, "B2GP-PLYP-D3(BJ)": 9.67, "CCSD(T)": 9.8}, {"member": "e⁻ + Si(NH2)(NMe2)3 → Si(NH2)(NMe2)2⁺ + NMe2 + 2 e⁻", "ωB97M-V": 9.21, "PBE0-D3(BJ)": 9.09, "r²SCAN-D4": 8.96, "B2GP-PLYP-D3(BJ)": 9.14}], "agreement": {"margin": 0.05, "all methods": {"on_each_member's_sign": {"agree": 3, "disagree": 0}, "on_each_pair's_order": {"agree": 3, "disagree": 0}}, "PBE0-D3(BJ) against ωB97M-V": {"on_each_member's_sign": {"agree": 3, "disagree": 0}, "on_each_pair's_order": {"agree": 3, "disagree": 0}, "mean_difference": -0.00333, "mean_absolute_difference_as_percent_of_the_mean_size": 1.0, "mean_absolute_difference_in_changes_between_members_as_percent_of_their_mean_size": 21.7}, "r²SCAN-D4 against ωB97M-V": {"on_each_member's_sign": {"agree": 3, "disagree": 0}, "on_each_pair's_order": {"agree": 3, "disagree": 0}, "mean_difference": -0.103, "mean_absolute_difference_as_percent_of_the_mean_size": 1.7, "mean_absolute_difference_in_changes_between_members_as_percent_of_their_mean_size": 28.3}, "B2GP-PLYP-D3(BJ) against ωB97M-V": {"on_each_member's_sign": {"agree": 3, "disagree": 0}, "on_each_pair's_order": {"agree": 3, "disagree": 0}, "mean_difference": 0.0133, "mean_absolute_difference_as_percent_of_the_mean_size": 0.7, "mean_absolute_difference_in_changes_between_members_as_percent_of_their_mean_size": 15.8}, "CCSD(T) against ωB97M-V": {"on_each_member's_sign": {"agree": 2, "disagree": 0}, "on_each_pair's_order": {"agree": 1, "disagree": 0}, "mean_difference": 0.16, "mean_absolute_difference_as_percent_of_the_mean_size": 1.6, "mean_absolute_difference_in_changes_between_members_as_percent_of_their_mean_size": 11.0}}}, {"quantity": "the threshold at 0 K of dissociative attachment, with the electron on what remains, in eV", "methods_and_checks": ["A threshold is the least energy that an electron has to bring for the parts at rest, with no barrier or resonance calculated, and a negative one means that the step gives out energy. Single points in PySCF, in a triple-zeta basis with diffuse functions (quadruple zeta for CCSD(T)), on ωB97X-D3(BJ) structures, with a shared spin–orbit shift and, unless the value is vertical, zero-point energy. A member may never have been made. Each ion has the lowest form that any start reached. Other isomers weren't searched for, and may lie lower. Thresholds of attachment aren't checked against measurements."], "members": [{"member": "e⁻ + Si(NH2)(NMe2) → Si(NH2)⁻ + NMe2", "note": "The singlet of Si(NH2)⁻ lies too close to its triplet to be sure of its spin.", "ωB97M-V": 3.85, "PBE0-D3(BJ)": 3.48, "r²SCAN-D4": 3.31, "B2GP-PLYP-D3(BJ)": 3.79, "CCSD(T)": 3.76}, {"member": "e⁻ + Si(NH2)(NMe2)3 → Si(NH2)(NMe2)2⁻ + NMe2", "ωB97M-V": 3.25, "PBE0-D3(BJ)": 3.17, "r²SCAN-D4": 3.03, "B2GP-PLYP-D3(BJ)": 3.33}], "agreement": {"margin": 0.05, "all methods": {"on_each_member's_sign": {"agree": 2, "disagree": 0}, "on_each_pair's_order": {"agree": 1, "disagree": 0}}, "PBE0-D3(BJ) against ωB97M-V": {"on_each_member's_sign": {"agree": 2, "disagree": 0}, "on_each_pair's_order": {"agree": 1, "disagree": 0}, "mean_difference": -0.225, "mean_absolute_difference_as_percent_of_the_mean_size": 6.3, "mean_absolute_difference_in_changes_between_members_as_percent_of_their_mean_size": 48.3}, "r²SCAN-D4 against ωB97M-V": {"on_each_member's_sign": {"agree": 2, "disagree": 0}, "on_each_pair's_order": {"agree": 1, "disagree": 0}, "mean_difference": -0.38, "mean_absolute_difference_as_percent_of_the_mean_size": 10.7, "mean_absolute_difference_in_changes_between_members_as_percent_of_their_mean_size": 53.3}, "B2GP-PLYP-D3(BJ) against ωB97M-V": {"on_each_member's_sign": {"agree": 2, "disagree": 0}, "on_each_pair's_order": {"agree": 1, "disagree": 0}, "mean_difference": 0.01, "mean_absolute_difference_as_percent_of_the_mean_size": 2.0, "mean_absolute_difference_in_changes_between_members_as_percent_of_their_mean_size": 23.3}}}]}